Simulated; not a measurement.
{"formula": "KC3O4N3", "space_group": "C2/m", "property": "Seebeck coefficient against doping and temperature", "of": {"carriers": "electrons"}, "method": {"name": "Boltzmann equation at a constant relaxation time, on HSE06's bands with spin–orbit coupling, as our own script fitted them to its levels and r²SCAN's", "program": "The DFT code and BoltzTraP2 26.3.1", "known_error": "In our only tests with gaps over 1 eV in r²SCAN, on three oxides and TiCoSb, whose gaps reach 2.2 eV, it fell short of all 14 measured coefficients, typically by a third."}, "notes": ["BoltzTraP2 interpolated the bands from 168 k-points that symmetry leaves distinct, and misses further points near the edges by about 1 meV.", "Each mass is that of one parabolic band with as many electrons and the same conductivity or Seebeck coefficient.", "The values without an axis are for grains of all orientations side by side. In so low a symmetry the axes are the conductivity's principal ones, which are found anew at each doping and temperature.", "While one sign of carrier conducts, the coefficient depends on how the relaxation time changes with energy, and not on its length. The second set of values has scattering in proportion to the density of states, which in doped crystals missed measurements by more, nearly always falling short, and sometimes had the wrong sign.", "The highest power factor is sought among the dopings of 10¹⁷ to 10²¹ per cm³ that give the coefficient the carriers' own sign, and leave the Fermi level within 0.5 eV of the gap.", "Doping only moves the Fermi level in the static crystal's bands, which is crude at 10²¹ per cm³. Phonon drag and polarons are left out, and whether the crystal can be so doped or so heated isn't calculated.", "The remaining notes are on the crystal's structure and ground state.", "The gap in r²SCAN is typically 20 to 30% too narrow, by our tests."], "caution": "Some of these results are doubtful; see the notes after them.", "values": {"net_doping_per_cm3": [1e+18, 1e+19, 1e+20, 1e+21], "seebeck_coefficient_microvolt_per_K": {"300 K": [-567, -370, -184, -58], "600 K": [-660, -463, -268, -96], "900 K": [-704, -506, -309, -119]}, "seebeck_coefficient_with_scattering_by_density_of_states_microvolt_per_K": {"300 K": [-508, -311, -131, -18], "600 K": [-598, -400, -207, -46], "900 K": [-648, -450, -254, -73]}, "seebeck_coefficient_by_axis_microvolt_per_K": {"best conducting": {"300 K": [-566, -369, -183, -56], "600 K": [-657, -459, -265, -90], "900 K": [-698, -500, -303, -111]}, "second": {"300 K": [-573, -376, -191, -70], "600 K": [-675, -477, -283, -114], "900 K": [-721, -523, -326, -136]}, "third": {"300 K": [-560, -363, -176, -33], "600 K": [-642, -444, -249, -76], "900 K": [-688, -491, -294, -110]}}, "conductivity_over_relaxation_time_1e18_per_ohm_m_s": {"300 K": [0.02, 0.2, 1.9, 14], "600 K": [0.016, 0.16, 1.6, 13], "900 K": [0.013, 0.13, 1.3, 10]}, "conductivity_over_relaxation_time_by_axis_1e18_per_ohm_m_s": {"best conducting": {"300 K": [0.039, 0.39, 3.7, 28], "600 K": [0.032, 0.32, 3.1, 24], "900 K": [0.025, 0.25, 2.5, 19]}, "second": {"300 K": [0.015, 0.14, 1.4, 12], "600 K": [0.013, 0.13, 1.3, 11], "900 K": [0.011, 0.11, 1.1, 9.8]}, "third": {"300 K": [0.0054, 0.054, 0.51, 3.0], "600 K": [0.0041, 0.04, 0.39, 2.5], "900 K": [0.003, 0.03, 0.29, 2.1]}}, "undoped_seebeck_coefficient_microvolt_per_K": {"900 K": 132}, "undoped_seebeck_coefficient_with_scattering_by_density_of_states_microvolt_per_K": {"900 K": 420}, "undoped_seebeck_coefficient_by_axis_microvolt_per_K": {"best conducting": {"900 K": -182}, "second": {"900 K": 658}, "third": {"900 K": 100}}, "undoped_conductivity_over_relaxation_time_1e18_per_ohm_m_s": {"900 K": 0.00029}, "undoped_conductivity_over_relaxation_time_by_axis_1e18_per_ohm_m_s": {"best conducting": {"900 K": 0.00041}, "second": {"900 K": 0.00026}, "third": {"900 K": 0.00019}}, "undoped_carriers_of_each_sign_per_cm3": {"900 K": 9300000000000000.0}, "fermi_level_above_the_conduction_band_bottom_eV": {"300 K": [-0.11, -0.04, 0.03, 0.17], "600 K": [-0.27, -0.15, -0.03, 0.15], "900 K": [-0.47, -0.29, -0.1, 0.12]}, "conductivity_mass_in_electron_masses": {"300 K": [1.4, 1.4, 1.5, 2.0], "600 K": [1.7, 1.7, 1.8, 2.2], "900 K": [2.1, 2.1, 2.2, 2.7]}, "seebeck_mass_in_electron_masses": {"300 K": [1.8, 1.8, 1.8, 2.0], "600 K": [1.8, 1.8, 1.8, 1.7], "900 K": [1.7, 1.7, 1.7, 1.5]}, "highest_power_factor_over_relaxation_time_1e10_W_per_m_K2_s": {"300 K": 6.8, "600 K": 15, "900 K": 18}, "doping_at_that_power_factor_per_cm3": {"300 K": 2e+20, "600 K": 4e+20, "900 K": 4e+20}, "seebeck_coefficient_at_that_power_factor_microvolt_per_K": {"300 K": -137, "600 K": -164, "900 K": -184}, "gap_of_these_bands_eV": 1.61}, "structure": {"cell": {"a": 11.751, "b": 9.658, "c": 5.267, "beta": 112.05}, "sites": [["K", "4i", 0.1654, 0, 0.3703], ["C", "4g", 0, 0.4262, 0], ["C", "8j", 0.081, 0.3893, 0.8661], ["O", "8j", 0.0534, 0.1553, 0.8117], ["O", "8j", 0.1917, 0.2518, 0.6901], ["N", "4i", 0.3708, 0, 0.2082], ["N", "8j", 0.1105, 0.2586, 0.7871]], "relaxed_in": "r²SCAN", "starting_structure": "a measured one from the Crystallography Open Database"}, "ground_state": {"method": "r²SCAN", "program": "dft", "energy_above_hull_meV_per_atom": 700, "magnetic_order": "none"}, "notes_on_the_results": {"notes": ["The bands are r²SCAN's, corrected by a fit to HSE06's own levels at 38 k-points. Near the edges the fit misses a point that is left out of it by about 4 meV, on average.", "The bands have a gap of 1.61 eV, against a gap of 1.11 eV in r²SCAN with spin–orbit coupling.", "Within 0.3 eV of their bottom, the conduction bands have minima at the zone-boundary point k = (1, 0, 0) (one valley). Here k is in the reciprocal axes of the conventional cell. Valleys with a barrier of under 15 meV between them count as one.", "The undoped values hang on the gap, and the coefficient above all on the assumption that electrons and holes have the same relaxation time. At 900 K they hold only for a perfect crystal, since a real one's defects can outnumber so few carriers. At 900 K the coefficient can be tens of μV/K off, since the sums count no state over 18 kT from the Fermi level. At 300 and 600 K the gap is too wide for the sums to give them."]}, "run_times": {"this_property": ["r²SCAN+SOC single point with band energies, 4 runs (22 atoms, 36 k-points): from 7 s (bands at 8 k-points) to 67 s (bands at 80 k-points) on 16 vCPUs, summing to 2.2 min.", "Gaussian-process model of a hybrid's correction to the bands, 3 runs: 1 to 2 s each on 4 vCPUs (Intel Xeon), summing to 4 s.", "HSE06+SOC single point with band energies, 2 runs (22 atoms, 18 k-points, light settings): 45 s (bands at 12 k-points) and 60 s (bands at 18 k-points) on 16 vCPUs (AMD EPYC).", "BoltzTraP2, band interpolation and Boltzmann transport (22 atoms, 4 bands, 168 irreducible k-points): 3 s on 4 vCPUs (Intel Xeon).", "BoltzTraP2, band interpolation and search for valleys (22 atoms, 4 bands, 168 irreducible k-points): 2 s on 4 vCPUs (Intel Xeon).", "Together these used 64 vCPU-minutes."]}}